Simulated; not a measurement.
{"formula": "LaAgF4", "space_group": "P4/mmm", "property": "band gap", "method": {"name": "HSE06, without phonons or spin–orbit coupling, but for the values that name the coupling", "program": "dft", "known_error": "In our tests on ten ionic halides to which it gave 4 to 6 eV, HSE06 was 1.1 to 2.6 eV narrower than the measured band gap."}, "notes": ["The change that spin–orbit coupling makes to the gap is from HSE06 made self-consistent with it."], "values": {"band_gap_eV": 4.83, "gap_type": "direct", "valence_top_at": "Γ", "conduction_bottom_at": "Γ", "least_direct_gap_eV": 4.83, "band_gap_with_spin_orbit_eV": 4.68, "least_direct_gap_with_spin_orbit_eV": 4.68}, "structure": {"cell": {"a": 4.069, "c": 5.776}, "sites": [["Ag", "1a", 0, 0, 0], ["La", "1d", 0.5, 0.5, 0.5], ["F", "4i", 0, 0.5, 0.2694]], "relaxed_in": "r²SCAN", "starting_structure": "a calculated one, made by putting other elements into a structure from the Materials Project or the Crystallography Open Database and relaxing it with the learned potential PET-OMat"}, "ground_state": {"method": "r²SCAN", "program": "dft", "energy_above_hull_meV_per_atom": 58, "band_gap_eV": 3.27, "magnetic_order": "none"}, "notes_on_the_results": {"notes": ["The valence bands are as high at X, to within 0.01 eV."]}, "run_times": {"this_property": ["HSE06 single point (6 atoms, 64 k-points): 6 s on 16 vCPUs (AMD EPYC).", "r²SCAN+SOC single point with band energies (6 atoms, 64 k-points, with a search for the band edges over many further k-points): 7 s on 16 vCPUs (AMD EPYC).", "HSE06+SOC single point (6 atoms, 64 k-points): 27 s on 16 vCPUs (AMD EPYC).", "Together these used 11 vCPU-minutes."]}}